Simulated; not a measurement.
{"formula": "BaCaMg2Ge2", "space_group": "P-3m1", "property": "optical response and colour of a metal", "method": {"name": "r²SCAN", "program": "dft", "known_error": "In our tests on 21 metals, its reflectance near 633 nm missed the measured one by 4 percentage points in the median, but by 19 to 28 in copper, TiN and AuAl₂, and in an earlier test by 38 in VN."}, "notes": ["The spectrum is that of independent particles, without local fields or spin–orbit coupling. The free electrons' damping isn't calculated, but taken as 0.1 eV. The transitions between bands are smeared by 0.1 eV, and their lifetimes, which would smooth peaks and dips, are left out.", "A reflectance is a flat surface's at normal incidence, and the colour is that of its mirror reflection in daylight. They and ε are means over polarisations. The film is free-standing and has that mean ε, and the sunlight is AM1.5G. The sphere is far smaller than the wavelength, and a value for a range is a mean over photon energy."], "caution": "Some of these results are doubtful; see the notes after them.", "structure": {"cell": {"a": 4.724, "c": 8.215}, "sites": [["Ba", "1a", 0, 0, 0], ["Ca", "1b", 0, 0, 0.5], ["Mg", "2d", "1/3", "2/3", 0.3223], ["Ge", "2d", "1/3", "2/3", 0.7146]], "relaxed_in": "r²SCAN", "starting_structure": "a calculated one from the Alexandria database"}, "values": {"unscreened_plasma_energy_of_free_electrons_eV": null, "polarisation_of_plasmon_and_onset": "none, as they are those of the mean ε", "lowest_plasmon_eV": null, "interband_onset_eV": 0.42, "reflectance_percent": {"450 nm": 47, "550 nm": 47, "633 nm": 49, "650 nm": 48}, "permittivity_at_633_nm": {"ε1": 11, "ε2": 20}, "interband_ε2": {"0.5 eV": 1.1, "0.75 eV": 2.0, "1 eV": 4.9, "1.25 eV": 6.9, "1.5 eV": 15, "2 eV": 20, "3 eV": 16, "5 eV": 6.2}, "colour_CIELAB": {"L*": 74, "a*": 2, "b*": 0, "C*": 2}, "sunlight_absorbed_by_an_opaque_piece_percent": 55, "daylight_through_a_10_nm_film_percent": 25, "width_of_hyperbolic_range_eV": 0.0, "absorption_of_a_small_sphere_in_water_um2_per_um3": {"400 to 700 nm": 12, "700 to 1350 nm": 2.4}, "mean_interband_ε2_from_800_to_2500_nm": 5.8}, "ground_state": {"method": "r²SCAN", "program": "dft", "energy_above_hull_meV_per_atom": 66, "magnetic_order": "none"}, "notes_on_the_results": {"notes": ["In this method it is a semimetal, whose few free carriers depend on how the Fermi level is smeared. Their plasma energy comes out about 1.5 eV (1.4 across c and 1.6 along c), which is too rough to count as a value, and the plasmon gets none either.", "Up to 8 eV, the mean ε₂ of the transitions between bands has local peaks of 20 at 2.0 eV and 18 at 2.9 eV. It first reaches 1 at 0.42 eV.", "At 633 nm, depending on the polarisation, it reflects 51% across c and 45% along c, a contrast of 6 points.", "The absorption of a small sphere of it in water has no strong, clear peak between 0.5 and 5 eV, but rises to 82 μm² per μm³ by 5 eV. The sphere's plasmon needs ε₁ near −3.5 and a small ε₂.", "From 3.18 eV to 3.54 eV, ε₁ is negative for one polarisation and positive for another, and that is the widest of several such stretches. But to count as hyperbolic it has to be larger in size than ε₂ in both, and no such range is 0.05 eV wide. Within that stretch it comes nearest at 3.40 eV, where ε is 1.1 + 13i across c and −3.9 + 15i along c."]}, "run_times": {"this_property": ["r²SCAN single point with independent-particle optics (6 atoms, 450 k-points, 90 bands, k·p interpolation between the k-points): 51 s on 4 vCPUs (AMD EPYC)."]}}